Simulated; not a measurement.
{"formula": "IrPtZn2", "space_group": "P4/mmm", "property": "Mössbauer parameters", "of": {"nucleus": "193Ir"}, "method": {"name": "r²SCAN", "program": "dft", "known_error": "These runs use's own PAW data, which differ from the ground state's."}, "notes": ["Spin–orbit coupling is left out, which can move the gradients at and beside Ir and Pt. In our tests it moved some heavy elements' by next to nothing, and Bi's in Bi₂Se₃ by over half."], "structure": {"cell": {"a": 4.208, "c": 3.111}, "sites": [["Ir", "1a", 0, 0, 0], ["Pt", "1c", 0.5, 0.5, 0], ["Zn", "2e", 0, 0.5, 0.5]], "relaxed_in": "r²SCAN", "starting_structure": "a calculated one from the Alexandria database"}, "values": {"sites": {"Ir": {"isomer_shift_mm_per_s": -1.36, "quadrupole_splitting_mm_per_s": -0.31, "Vzz_1e21_V_per_m2": -1.98, "asymmetry": 0, "Vzz_axis": "along c"}}}, "ground_state": {"method": "r²SCAN", "program": "dft", "energy_above_hull_meV_per_atom": 14, "magnetic_order": "none"}, "notes_on_the_results": {"notes": ["The parameters are for atoms at rest. Velocities are for the γ ray of 73 keV. The splitting has the sign of eQVzz, for the ground level's tabulated quadrupole moment Q of +751 mb (Stone, IAEA, INDC(NDS)-0833, 2021).", "At Ir, a coarser mesh of k-points changes the quadrupole splitting by 0.02 mm/s.", "By Löwdin's projections in the DFT code, Ir's d orbitals hold 8.50 electrons, and dxy + dx²−y² − (dxz + dyz)/2 − dz² is 0.00, with z along the axis of Vzz. These counts move charge from anions to cations, so they compare only between sites with like neighbours, and to about 0.03 electron. A positive imbalance makes Vzz more positive, but uneven p orbitals, which aren't counted, often outweigh it.", "The isomer shift is against Ir metal, from the density at the nucleus by a straight line that is fitted to the measured shifts of 7 sites. So few sites make the known error itself unsure, and five of them are complex ions, which we calculated in salts of our own choice."]}, "run_times": {"this_property": ["r²SCAN single point with electric field gradients (4 atoms, 18,050 k-points): 55 s on 4 vCPUs (Intel Xeon).", "r²SCAN single point with electric field gradients on a coarser k-mesh as a check (4 atoms, 7,056 k-points): 37 s on 4 vCPUs (Intel Xeon).", "r²SCAN single point (4 atoms, 3,630 k-points): 19 s on 4 vCPUs (AMD EPYC).", "Together these used 7.4 vCPU-minutes."]}}